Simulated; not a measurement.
{"formula": "Mo6RuGa", "space_group": "Pm-3", "property": "plasma frequency and Fermi velocity", "method": {"name": "r²SCAN", "program": "The DFT code and BoltzTraP2 26.3.1", "known_error": "In our tests on 28 metals, its plasma frequencies missed the measured ones by 13% in the median and were mostly too high, most of all in the magnets Fe and FeSn, at 1.7 and 2.6 times the measured."}, "notes": ["BoltzTraP2 interpolated the bands from 680 irreducible k-points. The sums over the Fermi surface are at 300 K, without spin–orbit coupling. The plasma frequency is Drude's, unscreened. All electrons are taken to have one mean free path λ, which isn't calculated. Correlations that make electrons heavier are left out.", "These are the figures of the magnetic order that is given, and can change much with that order.", "The remaining notes are on the crystal's structure and ground state.", "r²SCAN can give a metal moments that are too large, or that the real one lacks, and can choose the wrong order."], "caution": "The crystal's structure or ground state is in some doubt; see the notes after the results.", "structure": {"cell": {"a": 4.954}, "sites": [["Mo", "6f", 0.2514, 0, 0.5], ["Ru", "1a", 0, 0, 0], ["Ga", "1b", 0.5, 0.5, 0.5]], "relaxed_in": "r²SCAN", "starting_structure": "a calculated one, made by putting other elements into a structure from the Materials Project or the Crystallography Open Database and relaxing it with the learned potential PET-OMat"}, "values": {"plasma_frequency_eV": 3.52, "rms_fermi_velocity_1e5_m_per_s": 2.6, "resistivity_times_mean_free_path_1e-16_ohm_m2": 11.9, "spin_polarisation_of_current_percent": 6}, "ground_state": {"method": "r²SCAN", "program": "dft", "energy_above_hull_meV_per_atom": 80, "magnetic_order": "ferromagnetic"}, "notes_on_the_results": {"notes": ["The mean plasma frequency is 2.56 eV for the majority spin and 2.41 eV for the minority spin, which add in squares. In these sums the two spins have 0.52 and 0.55 states per eV and atom, with root-mean-square velocities of 2.72 and 2.47 × 10⁵ m/s. With one relaxation time, the current's spin polarisation is 6%, in favour of the majority spin.", "The remaining notes are on the crystal's structure and ground state.", "The ground state leaves out spin–orbit coupling, which is strong on Ru, and can change or remove the moments, and with them the order and any gap."]}, "run_times": {"this_property": ["r²SCAN single point with band energies (8 atoms, 686 k-points, bands at 48 k-points, spin-polarised): 23 s on 4 vCPUs (AMD EPYC).", "r²SCAN single point with band energies, 6 runs (8 atoms, 686 k-points, spin-polarised): from 11 s (bands at 119 k-points) to 27 s (bands at 680 k-points) on 16 vCPUs (AMD EPYC), summing to 1.8 min.", "BoltzTraP2, band interpolation and Boltzmann transport, 4 runs (8 atoms): from 5 s (12 bands, 48 irreducible k-points) to 12 s (12 bands, 680 irreducible k-points) on 4 vCPUs (Intel Xeon), summing to 29 s.", "Together these used 32 vCPU-minutes."]}}